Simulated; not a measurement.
{"material": "amorphous HfAl₂O₅", "defect": "I in place of O", "method": "These results are calculated by density functional theory, in the hybrid HSE06 unless a key names another functional. The film is modelled by 6 periodic cells, with no surface, which were chosen from 8 for a low energy and a wide gap. First the learned potential PET-MAD-S 1.6 quenched them from the melt at about 70 K/ps, with springs to keep hot anions from pairing. r²SCAN then aged each by keeping whichever of over 100 local disturbances lowered it, and r²SCAN+rVV10 relaxed it to zero stress. Plain r²SCAN then relaxed its atoms once more. Each site is a random O atom of a cell. The film only relaxes about the defect, and isn't melted or annealed with it, so an impurity that was there during growth may be bonded otherwise. Our plane-wave PAW DFT code relaxed each charge at fixed volume and spin, first in r²SCAN (500 eV) from distorted starts and from the neighbouring charges' structures, and then in HSE06 (450 eV) from the best of those, at the k-point (¼, ¼, ¼), with Γ too for the band edges. Spin–orbit coupling and zero-point motion are left out. Charged cells have Kumagai and Oba's correction, and vertical levels that of Gake et al., both in our own code, with the film's dielectric constants from perturbation theory in r²SCAN, at Γ in one to three of its cells.", "known_error": "In our tests, mostly on vacancies, H and main-group guests in oxides and nitrides, a site's thermodynamic level in HSE06 moved by 0.05 eV in VASP at the same structures (root mean square), by 0.2 in a cell four times as large, and by 0.2 with 60% more starts, which moved a mean of six sites by 0.1. Most hardly moved, and a few by 1 eV or more. Those starts moved HSE06's vertical levels by 0.4 eV, and formation energies in both HSE06 and r²SCAN by 0.2, apart from two sites in Si₃N₄. Where we compared them, HSE06's gaps of such cells lay from about 1.5 eV under measured ones (SiO₂ and AlN) to about 1 over (Nb₂O₅), so whether a level near an edge is in a real film's gap isn't settled.", "check_against_measurements": "In HSE06, eleven vertical levels in amorphous oxides were 0.9 eV from measured absorption, photoemission and detrapping energies (root mean square), which misses our bar of 0.6, though an absorption also has the attraction that these leave out. The error in a change was 1.2 eV, against 2.1 for predicting none. HSE06's thermodynamic levels in two silicate glasses failed against redox potentials in melts: under 80% of pairs were in order, and changes were worse than predicting none. A melt compensates each charge and these cells don't, and the errors follow the defect's charge, by about 1 eV for each unit.", "definitions": "A level is the Fermi level at which two relaxed charges are equal in energy, whatever barrier lies between them. A vertical level keeps the atoms of its first charge, and has no attraction between electron and hole. Each method's edges are its own highest filled and lowest empty levels of the same cell with nothing added. They can be tail states, and they and the film's own traps can lie on the miscoordinated atoms that a fast quench leaves. U is the level at which a charge gains an electron less that at which it loses one. It is given only at sites where every carrier is on or beside the defect, so its mean needn't be the difference of the mean levels. A carrier counts as spread if under about half of it lies in a sphere of 15 atoms' volume. So small a cell can't hold a shallow, hydrogen-like state. A state with no unpaired electron is spin-restricted. Each method has its own state of each charge, which is the lowest that it found, except that one with a spread carrier has to be 0.7 eV lower to count, and one with a carrier trapped elsewhere 0.5 eV. Charges that weren't tried can be lower, as the film itself can trap further carriers. A bond is any contact within 0.45 Å of the covalent radii's sum that no third atom bridges at over 80°. Formation energies have the Fermi level at the method's own valence edge, and exchange atoms with solid I₂ and O₂ molecules. They leave out what the glass itself gained, where undoing the defect shows a gain. An atom's spin or share is that in its Voronoi cell.", "charges_tried": ["+1", "0", "−1"], "site": "1 of 6", "place_angstrom": [5.36, 1.34, 9.22], "bonds_of_the_O_that_was_there_in_r2scan": "Al at 1.86, Al at 2.00, Hf at 2.04, Al at 2.09 Å", "the_host_cells_atoms_by_number_of_bonds_in_r2scan": {"Al": {"4": 7, "5": 19, "6": 2}, "Hf": {"5": 1, "6": 4, "7": 8, "8": 1}, "O": {"2": 2, "3": 48, "4": 20}}, "structure_before_relaxing_made_from_the_r2scan_host": {"lattice_angstrom": [[10.701, 0.429, -0.087], [0.432, 10.55, 0.058], [-0.091, 0.06, 11.03]], "positions_angstrom": {"Al1": [8.18, 1.33, 3.96], "Al2": [1.84, 8.14, 5.42], "Al3": [6.03, 7.65, 1.26], "Al4": [7.5, 6.1, 3.25], "Al5": [4.05, 1.26, 1.24], "Al6": [1.04, 1.0, 4.58], "Al7": [5.02, 3.07, 10.17], "Al8": [5.67, 1.06, 7.17], "Al9": [3.54, 5.79, 11.49], "Al10": [9.41, 4.62, 0.32], "Al11": [4.93, 4.91, 3.36], "Al12": [7.87, 7.43, 9.69], "Al13": [9.04, 1.75, 6.68], "Al14": [6.92, 3.25, 7.72], "Al15": [5.75, 8.58, 8.24], "Al16": [3.57, 0.97, 8.9], "Al17": [7.53, 7.32, 6.59], "Al18": [1.52, 2.68, 6.97], "Al19": [4.56, 9.72, 5.93], "Al20": [3.55, 9.8, 3.42], "Al21": [8.38, 9.15, 2.15], "Al22": [6.75, 5.09, 10.49], "Al23": [5.56, 7.41, 4.66], "Al24": [1.27, 4.99, 5.55], "Al25": [7.17, 3.0, 2.05], "Al26": [10.53, 2.21, 2.16], "Al27": [9.54, 9.46, 4.95], "Al28": [5.02, 1.67, 4.08], "Hf29": [1.59, 10.29, 7.63], "Hf30": [3.28, 8.94, -0.15], "Hf31": [6.68, 10.73, 10.71], "Hf32": [8.6, 4.65, 5.59], "Hf33": [10.26, 10.85, 10.45], "Hf34": [10.01, 4.77, 8.39], "Hf35": [0.98, 8.99, 2.26], "Hf36": [10.34, 6.63, 2.71], "Hf37": [1.98, 3.88, 2.41], "Hf38": [4.54, 4.37, 6.23], "Hf39": [2.85, 7.07, 8.22], "Hf40": [10.35, 7.93, 7.48], "Hf41": [1.39, 2.87, 10.62], "Hf42": [0.49, 6.99, 10.68], "O43": [7.77, 4.12, 0.75], "O44": [2.21, -0.12, 9.38], "O45": [5.91, 6.91, 2.87], "O46": [2.28, 8.47, 3.8], "O47": [3.92, 5.57, 7.66], "O48": [8.78, 2.19, 2.43], "O49": [4.36, 7.45, 0.81], "O50": [1.09, 3.23, 8.57], "O51": [11.25, 6.41, 8.71], "O52": [6.91, 9.18, 9.52], "O53": [6.84, 9.27, 1.28], "O54": [7.34, 1.5, 7.35], "O55": [7.25, 6.62, 4.98], "O56": [9.96, 6.26, 0.68], "O57": [0.4, 1.39, 6.24], "O58": [4.9, 4.82, 10.82], "O59": [1.22, 8.4, 8.51], "O60": [2.63, 2.28, 1.32], "O61": [0.47, 9.01, 6.15], "O62": [5.11, 2.75, 7.21], "O63": [5.61, 2.14, 0.77], "O64": [2.95, 10.68, 4.95], "O65": [8.56, 2.8, 5.08], "O66": [6.7, 4.52, 6.45], "O67": [4.15, 0.7, 2.89], "O68": [4.6, 5.9, 4.83], "O69": [1.1, 2.42, 3.57], "O70": [1.18, 7.02, 1.69], "O71": [2.02, 4.62, 0.33], "O72": [8.42, 10.05, 3.61], "O73": [3.07, 8.68, 6.64], "O74": [6.48, 3.74, 9.33], "O75": [4.26, 8.16, 9.1], "O76": [5.04, 10.22, 7.71], "O77": [9.79, 9.53, 1.17], "O78": [8.03, 0.95, 10.65], "O79": [5.19, 0.65, 5.5], "O80": [3.66, 5.06, 2.17], "O81": [6.91, 6.78, 0.01], "O82": [4.58, 10.53, 11.15], "O83": [8.78, 3.42, 7.53], "O84": [1.17, 5.21, 3.82], "O85": [10.11, 3.74, 10.13], "O86": [3.32, 2.5, 9.88], "O87": [9.06, 6.25, 7.04], "O88": [10.69, 4.52, 6.23], "O89": [0.11, 0.19, 3.27], "O90": [10.96, 1.52, 0.46], "O91": [6.58, 1.87, 3.36], "O92": [1.4, 6.61, 6.29], "O93": [8.47, 5.59, 9.7], "O94": [8.94, 0.54, 5.42], "O95": [8.76, 8.59, 6.32], "O96": [2.52, 6.86, 10.29], "O97": [2.85, 9.69, 1.76], "O98": [2.57, 1.3, 7.43], "O99": [10.47, 8.35, 3.78], "O100": [6.9, 7.16, 8.23], "O101": [4.43, 3.36, 4.22], "O102": [6.62, 4.52, 2.99], "O103": [9.51, 8.24, 9.44], "O104": [2.5, 3.84, 6.05], "O105": [8.4, 7.4, 2.43], "O106": [5.84, 8.25, 6.37], "O107": [10.1, 0.73, 8.36], "O108": [1.08, 8.97, 11.05], "O109": [10.76, 3.94, 1.51], "O110": [9.09, 5.32, 3.73], "O111": [4.79, 8.92, 4.29], "I112": [5.36, 1.34, 9.22]}}, "gap_in_hse06_ev": 5.98, "gap_in_r2scan_ev": 4.72, "levels": [{"charges": "+1/0", "above_valence_edge_in_hse06_ev": 5.15, "below_conduction_edge_in_hse06_ev": 0.83, "above_valence_edge_in_r2scan_ev": 4.28, "notes_on_hse06": ["Here the spin changes on the atoms beside the I, and hardly on the I itself."]}, {"charges": "0/−1", "above_valence_edge_in_hse06_ev": 5.51, "below_conduction_edge_in_hse06_ev": 0.47, "above_valence_edge_in_r2scan_ev": 4.65, "notes_on_hse06": ["Here the spin changes on the atoms beside the I, and hardly on the I itself."]}], "vertical_levels": [{"from_charge": "0", "to_charge": "+1", "above_valence_edge_in_hse06_ev": 3.44, "below_conduction_edge_in_hse06_ev": 2.54}, {"from_charge": "−1", "to_charge": "0", "above_valence_edge_in_hse06_ev": 4.47, "below_conduction_edge_in_hse06_ev": 1.51}], "u_by_charge_in_hse06_ev": {"0": 0.36}, "states_in_hse06": [{"charge": "+1", "unpaired_electrons": 0, "lowest_of_the_charges_tried_at_fermi_levels": "below 5.15 eV", "formation_energy_in_r2scan_ev": 4.33, "correction_included_in_hse06_ev": 0.41, "bonds_of_the_added_I": "Hf at 2.79, Al at 2.81, Hf at 2.89 Å", "unpaired_electrons_tried_in_either_method": [0], "starts": {"HSE06": 1, "r²SCAN": 11}, "largest_force_ev_per_angstrom": 0.027, "relaxed_positions_of_atoms_that_moved_over_0.15_angstrom": {"Al2": [1.78, 8.05, 5.29], "Al3": [5.9, 7.65, 1.42], "Al4": [7.47, 6.24, 3.32], "Al5": [3.72, 0.96, 1.12], "Al6": [0.79, 0.79, 4.24], "Al7": [4.83, 3.24, 10.4], "Al8": [6.05, 1.05, 6.79], "Al9": [3.43, 5.8, 11.63], "Al12": [7.85, 7.45, 9.93], "Al13": [9.18, 1.99, 6.3], "Al14": [6.86, 3.69, 7.84], "Al15": [5.93, 8.81, 8.41], "Al17": [7.62, 7.54, 6.6], "Al18": [1.63, 2.56, 7.05], "Al22": [6.67, 5.13, 10.69], "Al25": [7.47, 3.2, 2.36], "Al26": [10.56, 2.04, 1.83], "Al27": [9.78, 9.56, 5.01], "Hf30": [3.33, 8.79, -0.39], "Hf31": [6.64, 10.66, 11.21], "Hf32": [8.51, 4.83, 5.56], "Hf33": [10.17, 10.32, 10.65], "Hf34": [10.04, 4.86, 8.22], "Hf35": [1.36, 8.74, 2.23], "Hf36": [10.29, 6.8, 2.7], "Hf37": [1.81, 3.83, 2.34], "Hf39": [3.05, 7.01, 8.0], "Hf40": [10.26, 8.3, 7.86], "Hf41": [1.27, 2.82, 10.48], "Hf42": [0.64, 6.72, 10.8], "O45": [5.77, 6.81, 2.96], "O46": [2.58, 8.35, 3.75], "O47": [3.96, 5.31, 7.77], "O50": [1.21, 3.42, 8.51], "O51": [11.0, 6.5, 8.78], "O52": [6.83, 9.14, 9.97], "O53": [6.6, 9.25, 1.68], "O54": [7.69, 1.02, 6.2], "O55": [7.22, 6.82, 5.02], "O56": [9.99, 6.11, 0.77], "O57": [0.22, 1.43, 6.92], "O58": [4.86, 4.85, 11.15], "O59": [1.49, 8.19, 8.47], "O60": [2.49, 2.2, 1.13], "O61": [0.55, 8.95, 6.27], "O62": [5.52, 2.67, 7.2], "O63": [5.35, 1.91, 0.57], "O64": [2.74, 10.66, 4.79], "O65": [8.61, 2.97, 4.9], "O66": [6.61, 4.8, 6.5], "O69": [0.97, 2.32, 3.42], "O70": [1.46, 6.71, 1.72], "O72": [8.6, 10.07, 3.74], "O74": [6.19, 3.94, 9.42], "O75": [4.36, 8.23, 8.97], "O76": [5.47, 10.57, 8.01], "O77": [10.14, 8.79, 1.49], "O78": [8.1, 0.04, 11.84], "O79": [5.01, 0.7, 5.43], "O80": [3.57, 4.95, 2.28], "O81": [6.85, 6.77, 0.21], "O82": [4.58, 10.5, 10.76], "O83": [8.6, 3.51, 7.39], "O84": [1.03, 5.1, 3.77], "O85": [10.04, 3.78, 9.91], "O86": [3.46, 2.43, 9.66], "O89": [0.3, 0.02, 2.7], "O90": [10.82, 1.38, 0.11], "O92": [1.8, 6.5, 6.18], "O93": [8.32, 5.6, 9.79], "O94": [9.86, 0.83, 4.87], "O95": [8.86, 8.8, 6.37], "O96": [2.66, 6.74, 10.16], "O97": [3.12, 9.79, 1.62], "O98": [2.69, 1.16, 7.33], "O99": [10.83, 8.35, 4.01], "O100": [7.17, 7.52, 8.3], "O101": [4.58, 3.38, 4.27], "O102": [6.7, 4.59, 3.18], "O103": [9.51, 8.26, 9.87], "O104": [2.47, 3.7, 5.99], "O105": [8.33, 7.53, 2.54], "O106": [5.82, 8.42, 6.5], "O107": [10.08, -0.26, 8.54], "O108": [1.22, 8.76, 11.08], "O109": [10.77, 3.73, 1.21], "O110": [9.07, 5.5, 3.73], "I112": [7.79, 1.48, 9.31]}}, {"charge": "0", "unpaired_electrons": 1, "carriers": "on or beside the defect", "lowest_of_the_charges_tried_at_fermi_levels": "above 5.15 eV and below 5.51 eV", "formation_energy_in_r2scan_ev": 8.61, "bonds_of_the_added_I": "Hf at 2.76, Hf at 2.77, Al at 2.93 Å", "atoms_with_most_spin": [{"atom": "Hf33", "spin": 0.53, "from_the_added_atom_angstrom": 2.8, "bonds": "O at 2.04, O at 2.07, O at 2.09, O at 2.24, I at 2.76, O at 2.79 Å"}, {"atom": "Hf35", "spin": 0.16, "from_the_added_atom_angstrom": 5.6, "bonds": "O at 2.05, O at 2.07, O at 2.10, O at 2.10, O at 2.19, O at 2.25, O at 2.27 Å"}], "other_minima": [{"uncorrected_energy_over_this_in_hse06_ev": -0.11, "unpaired_electrons": 1, "carriers": "some trapped elsewhere in the film"}], "unpaired_electrons_tried_in_either_method": [1], "starts": {"HSE06": 2, "r²SCAN": 19}, "largest_force_ev_per_angstrom": 0.023, "relaxed_positions_of_atoms_that_moved_over_0.15_angstrom": {"Al2": [1.77, 8.06, 5.31], "Al4": [7.46, 6.16, 3.39], "Al5": [3.92, 1.23, 1.13], "Al6": [1.25, 0.99, 4.46], "Al7": [4.87, 3.29, 10.29], "Al8": [5.6, 1.15, 7.04], "Al15": [5.88, 8.88, 8.47], "Al16": [3.5, 0.84, 9.06], "Al17": [7.43, 7.63, 6.61], "Al18": [1.82, 2.51, 6.97], "Al19": [4.49, 9.71, 5.77], "Al20": [3.73, 9.75, 3.29], "Al23": [5.39, 7.29, 4.45], "Al25": [7.48, 3.17, 2.34], "Al26": [10.68, 2.14, 2.11], "Al27": [9.68, 9.51, 5.01], "Hf31": [6.67, 10.65, 11.05], "Hf33": [10.18, 10.45, 11.05], "Hf35": [1.17, 8.84, 2.35], "Hf36": [10.26, 6.77, 2.7], "Hf37": [1.85, 4.0, 2.32], "Hf39": [2.93, 7.18, 8.09], "Hf41": [1.35, 2.72, 10.52], "Hf42": [0.58, 6.76, 10.75], "O44": [1.95, 0.06, 9.52], "O45": [5.8, 6.69, 2.81], "O46": [2.55, 8.35, 3.78], "O48": [8.98, 2.23, 2.56], "O50": [1.11, 3.07, 8.46], "O52": [7.03, 9.15, 9.86], "O53": [6.55, 9.18, 1.54], "O54": [7.24, 1.62, 7.08], "O55": [7.02, 6.85, 5.06], "O57": [0.76, 1.43, 6.06], "O58": [4.89, 4.92, 10.97], "O60": [2.62, 2.36, 1.18], "O62": [5.03, 2.78, 7.36], "O63": [5.44, 2.02, 0.51], "O64": [3.13, 10.62, 4.76], "O67": [4.27, 0.71, 2.74], "O69": [1.27, 2.39, 3.42], "O70": [1.37, 6.74, 1.74], "O72": [8.55, 10.01, 3.69], "O73": [3.14, 8.63, 6.49], "O74": [6.26, 3.88, 9.31], "O75": [4.23, 8.46, 9.02], "O76": [5.53, 10.78, 8.52], "O77": [10.01, 8.74, 1.51], "O78": [7.98, 0.03, 12.0], "O82": [4.52, 10.58, 10.92], "O85": [10.22, 3.9, 10.09], "O86": [3.42, 2.48, 9.73], "O89": [0.3, 0.11, 3.23], "O94": [9.15, 0.63, 5.37], "O96": [2.62, 6.86, 10.17], "O98": [2.79, 1.06, 7.41], "O99": [10.76, 8.32, 4.01], "O100": [6.92, 7.37, 8.27], "O102": [6.72, 4.51, 3.24], "O103": [9.58, 8.17, 9.56], "O105": [8.27, 7.44, 2.58], "O106": [5.88, 8.86, 6.66], "O107": [10.03, 0.92, 7.91], "O108": [1.12, 8.76, 11.13], "O110": [9.07, 5.49, 3.85], "O111": [4.99, 8.92, 4.22], "I112": [8.11, 1.82, 9.89]}}, {"charge": "−1", "unpaired_electrons": 0, "carriers": "on or beside the defect", "lowest_of_the_charges_tried_at_fermi_levels": "above 5.51 eV", "formation_energy_in_r2scan_ev": 13.26, "correction_included_in_hse06_ev": -0.17, "bonds_of_the_added_I": "Hf at 2.78, Hf at 2.80, Al at 2.93 Å", "other_minima": [{"uncorrected_energy_over_this_in_hse06_ev": -0.46, "unpaired_electrons": 0, "carriers": "some trapped elsewhere in the film"}, {"uncorrected_energy_over_this_in_hse06_ev": -0.29, "unpaired_electrons": 2, "carriers": "some trapped elsewhere in the film"}], "unpaired_electrons_tried_in_either_method": [0, 2], "starts": {"HSE06": 3, "r²SCAN": 28}, "largest_force_ev_per_angstrom": 0.034, "relaxed_positions_of_atoms_that_moved_over_0.15_angstrom": {"Al2": [1.75, 8.08, 5.29], "Al5": [3.92, 1.2, 1.12], "Al6": [1.29, 1.01, 4.48], "Al7": [4.86, 3.28, 10.3], "Al8": [5.6, 1.15, 7.03], "Al15": [5.86, 8.85, 8.45], "Al16": [3.5, 0.81, 9.05], "Al17": [7.43, 7.59, 6.6], "Al18": [1.82, 2.51, 6.97], "Al19": [4.49, 9.69, 5.75], "Al20": [3.71, 9.74, 3.28], "Al23": [5.39, 7.28, 4.44], "Al25": [7.49, 3.15, 2.35], "Al26": [10.7, 2.07, 2.1], "Hf31": [6.69, 10.64, 11.01], "Hf33": [10.26, 10.51, 11.11], "Hf35": [1.07, 8.9, 2.34], "Hf36": [10.26, 6.76, 2.67], "Hf37": [1.84, 4.0, 2.31], "Hf39": [2.9, 7.17, 8.09], "Hf41": [1.38, 2.75, 10.5], "Hf42": [0.55, 6.76, 10.75], "O43": [7.75, 4.17, 0.89], "O44": [1.96, 0.02, 9.49], "O45": [5.79, 6.66, 2.8], "O46": [2.53, 8.4, 3.78], "O48": [8.98, 2.2, 2.53], "O50": [1.1, 3.07, 8.44], "O52": [7.02, 9.13, 9.81], "O53": [6.55, 9.17, 1.5], "O54": [7.23, 1.64, 7.11], "O55": [7.01, 6.83, 5.04], "O57": [0.75, 1.44, 6.06], "O58": [4.87, 4.9, 10.99], "O60": [2.68, 2.39, 1.16], "O62": [5.02, 2.77, 7.34], "O63": [5.44, 2.0, 0.5], "O64": [3.18, 10.64, 4.77], "O67": [4.28, 0.69, 2.74], "O68": [4.47, 5.85, 4.78], "O69": [1.32, 2.36, 3.38], "O70": [1.36, 6.72, 1.72], "O72": [8.58, 9.99, 3.64], "O73": [3.13, 8.63, 6.49], "O74": [6.21, 3.89, 9.3], "O75": [4.22, 8.44, 9.02], "O76": [5.52, 10.76, 8.49], "O77": [9.99, 8.65, 1.47], "O78": [7.98, 0.0, 11.95], "O82": [4.52, 10.56, 10.9], "O85": [10.26, 3.97, 10.09], "O86": [3.42, 2.47, 9.7], "O89": [0.27, 0.12, 3.36], "O90": [11.06, 1.63, 0.34], "O98": [2.78, 1.06, 7.41], "O99": [10.74, 8.3, 4.0], "O100": [6.88, 7.32, 8.25], "O102": [6.71, 4.49, 3.25], "O103": [9.56, 8.08, 9.5], "O105": [8.25, 7.42, 2.57], "O106": [5.87, 8.82, 6.64], "O107": [10.03, 0.96, 7.88], "O108": [1.11, 8.74, 11.1], "O110": [9.06, 5.48, 3.84], "O111": [4.99, 8.91, 4.2], "I112": [8.13, 1.87, 9.92]}}]}